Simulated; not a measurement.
{"formula": "RbTl2In3Cl6", "space_group": "C2/m", "property": "refractive index and optical absorption", "method": {"name": "r²SCAN+rVV10 by independent particles, moved to HSE06's gap, without excitons, local fields, phonons or spin–orbit coupling", "program": "dft", "known_error": "In our tests on 54 crystals with direct gaps over 1.2 eV, it missed the refractive index measured below the gap by 3% on average, while Abbe numbers were about a quarter too high, and absorption near the edge was often only half the measured."}, "notes": ["The onsets share the error of HSE06's gap. In our tests on 150 semiconductors to which it gave 1 to 4 eV, HSE06 missed the measured gap by 0.3 eV on average, and was up to about 1 eV too narrow in ionic ones.", "In our tests on five halides of Tl or Pb, HSE06's gap with the coupling was 0.4 to 1.0 eV narrower than the measured one.", "Coordinates of k are in the reciprocal axes of the conventional cell.", "The remaining notes are on the crystal's structure and ground state.", "Without spin–orbit coupling, the gap in r²SCAN+rVV10 of a halide of Tl or Pb is typically about 10% too narrow.", "With spin–orbit coupling a gap in r²SCAN+rVV10 is usually too narrow, so it needn't be nearer the real one than the gap without."], "caution": "Some of these results are doubtful; see the notes after them.", "values": {"refractive_index_at_long_wavelengths": 2.08, "electronic_permittivity": 4.32, "refractive_index_at_589_nm": 2.2, "birefringence_at_long_wavelengths": 0.002, "birefringence_at_589_nm": 0.004, "abbe_number": 10, "onset_of_direct_absorption_at_1_per_μm_eV": 2.97, "onset_above_band_gap_eV": 0.03, "onset_of_direct_absorption_at_10_per_μm_eV": 3.47, "direct_absorption_at_589_nm_per_μm": 0, "efficiency_of_an_ideal_solar_cell_0.5_μm_thick_by_direct_absorption_percent": 5.0}, "structure": {"cell": {"a": 7.823, "b": 13.512, "c": 7.797, "beta": 109.44}, "sites": [["Rb", "2a", 0, 0, 0], ["Tl", "4g", 0, 0.3326, 0], ["In", "2d", 0, 0.5, 0.5], ["In", "4h", 0, 0.1658, 0.5], ["Cl", "4i", 0.2578, 0, 0.7542], ["Cl", "8j", 0.2448, 0.3313, 0.7433]], "relaxed_in": "r²SCAN+rVV10", "starting_structure": "a calculated one from the Alexandria database"}, "ground_state": {"method": "r²SCAN+rVV10", "program": "dft", "energy_above_hull_meV_per_atom": 94, "magnetic_order": "none"}, "notes_on_the_results": {"notes": ["Every transition is moved up by 0.52 eV, which makes the least direct gap 2.93 eV, as in HSE06. That is also its band gap.", "The transition across r²SCAN+rVV10's least direct gap, at the zone-boundary point k = (0, 1, 0), is allowed: its Kane energy 2|p|²/m is 1.52 eV, as a mean over polarisations.", "The polarisations' onsets lie close together: their spread, from where one reaches 1 per μm to where all do, is 0.06 eV.", "Up to 10 eV, the mean ε₂, smoothed by 0.1 eV, has peaks of 3.5 at 4.2 eV, 8.9 at 6.0 eV and 4.5 at 8.0 eV.", "Sunlight (AM1.5G) offers 2.2 mA/cm² above the band gap of 2.93 eV, of which a film 500 nm thick on a mirror, with no reflection at its front, absorbs 2.1. With only the radiative loss of a perfect absorber with that gap, a film's efficiency would be 5.0%.", "Spin–orbit coupling, which is left out, narrows the least direct gap by 0.11 eV, and may move the onsets by as much."]}, "run_times": {"this_property": ["HSE06 single point with band energies (12 atoms, 3×3×3 k-mesh, bands at 5 k-points): 21 s on 16 vCPUs (Intel Xeon).", "r²SCAN+rVV10 single point with independent-particle optics (12 atoms, 36 k-points, 126 bands, k·p interpolation between the k-points): 1.9 min on 4 vCPUs (Intel Xeon).", "r²SCAN+rVV10 single point with independent-particle optics (12 atoms, 36 k-points, 1 k-point for the optics, 24 empty bands): 48 s on 4 vCPUs (Intel Xeon).", "Together these used 16 vCPU-minutes."]}}